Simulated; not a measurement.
{"formula": "Hf2ON2", "space_group": "P1", "property": "relaxed structure and formation energy", "method": {"name": "r²SCAN", "program": "dft", "known_error": "On compounds other than oxides and halides in our tests, it missed measured formation enthalpies by 0.06 eV per atom and volumes by 1.6% on average. Its competing phases and elements may have used any of our builds. Put on one zero, their energies agreed within 0.13 meV per atom in nine of ten, but about one magnetic run in fifty ended in another state."}, "notes": ["A learned potential took the relaxation's first steps, and DFT finished it. No distortion of lower symmetry was looked for, except any that an order of spins or orbitals brings, so the crystal may be unstable against one.", "The values with spin–orbit coupling rest on a further run, with no atom moved. All the others leave it out.", "The hull is built from a list of measured and predicted phases of these elements, in the same method. Most of those were relaxed by a learned potential and then loosely by DFT, which in a few left the potential's cell as it was.", "In our tests the cohesive energies of 22 transition metals missed by 0.4 eV per atom on average, and a compound carries its elements' errors in proportion.", "A label such as Hf1 counts that element's sites, in the structure's order.", "The formation energy is relative to hcp Hf, O₂ molecules and N₂ molecules.", "The gap in r²SCAN is typically 20 to 30% too narrow, by our tests."], "values": {"formation_energy_eV_per_atom": -2.465, "energy_above_hull_meV_per_atom": 6, "cohesive_energy_eV_per_atom": 7.49, "band_gap_eV": 2.4, "gap_is_direct": false, "least_direct_gap_eV": 2.44, "density_g_per_cm3": 10.5, "volume_Å3_per_atom": 12.69, "magnetic_order": "none", "formation_energy_with_spin_orbit_eV_per_atom": -2.46, "band_gap_with_spin_orbit_eV": 2.39, "least_direct_gap_with_spin_orbit_eV": 2.44, "dimensions_of_bonding": 3, "is_polar": true, "nearest_neighbours_Å": {"Hf–N": 2.06, "Hf–O": 2.09}, "neighbours": {"Hf1, Hf3, Hf6 and Hf12": "4 N at 2.06 to 2.23 Å and 2 O at 2.19 to 2.28 Å", "Hf2, Hf4, Hf5 and Hf8": "4 N at 2.10 to 2.26 Å and 2 O at 2.12 to 2.25 Å", "Hf7, Hf9, Hf13 and Hf16": "5 N at 2.08 to 2.26 Å and 1 O at 2.18 to 2.32 Å", "Hf10 and Hf14": "3 N at 2.06 to 2.18 Å and 3 O at 2.09 to 2.29 Å", "Hf11": "3 N (1 at 2.06 and 2 at 2.09 Å) and 3 O (1 at 2.19, 1 at 2.22 and 1 at 2.29 Å)", "Hf15": "3 N (1 at 2.10, 1 at 2.11 and 1 at 2.22 Å) and 3 O (1 at 2.13, 1 at 2.15 and 1 at 2.21 Å)", "O1, O2, O3, O4, O6, O7 and O8": "4 Hf at 2.09 to 2.32 Å", "O5": "4 Hf at 2.15 to 2.23 Å", "N1, N2, N3, N4, N5, N6, N8, N9, N10, N11, N15 and N16": "4 Hf at 2.06 to 2.26 Å", "N7, N12, N13 and N14": "4 Hf at 2.09 to 2.26 Å"}, "shortest_distances_of_other_pairs_Å": {"Hf–Hf": 3.2}, "lowest_mixture_of_other_formulas": [{"formula": "Hf3O3N2", "space_group": "Cmc2_1", "share_of_atoms": 0.533, "formation_energy_eV_per_atom": -2.988, "structure_is_from": "our own calculations"}, {"formula": "Hf3N4", "space_group": "Pnma", "share_of_atoms": 0.467, "formation_energy_eV_per_atom": -1.873, "structure_is_from": "the Materials Project"}], "energy_above_that_mixture_meV_per_atom": 3}, "structure": {"cell": {"a": 8.681, "b": 8.705, "c": 8.712, "alpha": 109.54, "beta": 109.54, "gamma": 109.22}, "sites": [["Hf", "1a", 0, 0, 0], ["Hf", "1a", 0.0004, 0.5081, 0.494], ["Hf", "1a", 0.0399, 0.3023, 0.8128], ["Hf", "1a", 0.2172, 0.2576, 0.5354], ["Hf", "1a", 0.2505, 0.0463, 0.7817], ["Hf", "1a", 0.2579, 0.5555, 0.2785], ["Hf", "1a", 0.2831, 0.8266, 0.0201], ["Hf", "1a", 0.4679, 0.7937, 0.7494], ["Hf", "1a", 0.4982, 0.5835, 0.0682], ["Hf", "1a", 0.5049, 0.0779, 0.5669], ["Hf", "1a", 0.5296, 0.2898, 0.3021], ["Hf", "1a", 0.7072, 0.7572, 0.5239], ["Hf", "1a", 0.7605, 0.044, 0.2793], ["Hf", "1a", 0.762, 0.5521, 0.79], ["Hf", "1a", 0.7959, 0.3377, 0.0407], ["Hf", "1a", 0.9773, 0.8036, 0.2574], ["O", "1a", 0.0123, 0.2694, 0.0521], ["O", "1a", 0.2692, 0.511, 0.5219], ["O", "1a", 0.4796, 0.3211, 0.5378], ["O", "1a", 0.5127, 0.0367, 0.3198], ["O", "1a", 0.5247, 0.0771, 0.8287], ["O", "1a", 0.7043, 0.5313, 0.0054], ["O", "1a", 0.7987, 0.5524, 0.5578], ["O", "1a", 0.9812, 0.0149, 0.7383], ["N", "1a", 0.0215, 0.7666, 0.018], ["N", "1a", 0.0237, 0.5849, 0.2892], ["N", "1a", 0.2022, 0.7701, 0.7402], ["N", "1a", 0.2251, 0.0041, 0.5117], ["N", "1a", 0.2384, 0.5778, 0.0429], ["N", "1a", 0.2844, 0.088, 0.0521], ["N", "1a", 0.3038, 0.3181, 0.8185], ["N", "1a", 0.482, 0.5022, 0.2765], ["N", "1a", 0.4884, 0.8196, 0.5069], ["N", "1a", 0.5256, 0.8088, 0.0102], ["N", "1a", 0.7179, 0.7798, 0.7887], ["N", "1a", 0.7314, 0.2695, 0.2291], ["N", "1a", 0.7705, 0.8212, 0.3322], ["N", "1a", 0.7815, 0.3041, 0.7715], ["N", "1a", 0.9832, 0.288, 0.5551], ["N", "1a", 0.9935, 0.0622, 0.2472]], "relaxed_in": "r²SCAN", "before_relaxation": {"source": "a calculated one from the Materials Project", "space_group": "P1", "cell": {"a": 8.648, "b": 8.675, "c": 8.681, "alpha": 109.55, "beta": 109.52, "gamma": 109.23}, "sites": [["Hf", "1a", 0, 0, 0], ["Hf", "1a", 0.0001, 0.5077, 0.494], ["Hf", "1a", 0.0402, 0.3022, 0.8136], ["Hf", "1a", 0.2169, 0.2576, 0.5357], ["Hf", "1a", 0.2505, 0.0464, 0.7821], ["Hf", "1a", 0.2576, 0.5549, 0.2789], ["Hf", "1a", 0.2834, 0.8269, 0.0207], ["Hf", "1a", 0.4672, 0.7939, 0.7492], ["Hf", "1a", 0.4983, 0.5838, 0.0689], ["Hf", "1a", 0.5047, 0.078, 0.5673], ["Hf", "1a", 0.5301, 0.29, 0.3031], ["Hf", "1a", 0.7072, 0.7569, 0.5244], ["Hf", "1a", 0.7603, 0.0441, 0.2796], ["Hf", "1a", 0.7615, 0.5518, 0.7902], ["Hf", "1a", 0.7958, 0.3379, 0.0406], ["Hf", "1a", 0.9769, 0.8035, 0.2573], ["O", "1a", 0.0123, 0.2693, 0.052], ["O", "1a", 0.2683, 0.5105, 0.5218], ["O", "1a", 0.4795, 0.321, 0.5386], ["O", "1a", 0.5128, 0.037, 0.3203], ["O", "1a", 0.5246, 0.0776, 0.8289], ["O", "1a", 0.7043, 0.5317, 0.006], ["O", "1a", 0.7983, 0.5519, 0.5579], ["O", "1a", 0.9812, 0.0144, 0.7387], ["N", "1a", 0.0214, 0.7667, 0.0181], ["N", "1a", 0.0236, 0.585, 0.2893], ["N", "1a", 0.2021, 0.7703, 0.7403], ["N", "1a", 0.2248, 0.0042, 0.5121], ["N", "1a", 0.2385, 0.5782, 0.0437], ["N", "1a", 0.2846, 0.0882, 0.0525], ["N", "1a", 0.3035, 0.3182, 0.8191], ["N", "1a", 0.4818, 0.502, 0.2771], ["N", "1a", 0.4881, 0.8195, 0.5073], ["N", "1a", 0.5254, 0.8091, 0.0104], ["N", "1a", 0.7174, 0.7794, 0.7886], ["N", "1a", 0.7318, 0.2696, 0.2295], ["N", "1a", 0.7699, 0.8211, 0.3324], ["N", "1a", 0.7817, 0.3045, 0.772], ["N", "1a", 0.9828, 0.2875, 0.5554], ["N", "1a", 0.9935, 0.0621, 0.2475]]}}, "notes_on_the_results": {"notes": ["Through its 1 to 3 O and 3 to 5 N, each Hf shares edges with 6 Hf, and corners with 6 Hf (Hf–N/O–Hf 119 to 130°).", "The crystal lies 6 meV per atom above another structure of this formula, one from the Materials Project in space group P1 too but with its atoms arranged differently. That structure has a formation energy of −2.470 eV per atom and 12.7 Å³ per atom, and is listed with 40 atoms in its primitive cell. On its own mesh of k-points, that structure's gap is 2.4 eV in r²SCAN.", "No moments survive from a start with parallel spins.", "The band gap is indirect, from a point near k = (0.2, 0.27, −0.2) to Γ. At their nearest, the two edges' k-points lie 0.29 Å⁻¹ apart. The least direct gap lies at Γ. Here k is in the reciprocal axes of the conventional cell."]}, "run_times": {"relaxation_and_ground_state": ["The learned potential PET-MAD, first guess at the structure, which DFT may not use (40 atoms): 22 s on 4 vCPUs (AMD EPYC).", "r²SCAN single point, 3 runs (40 atoms): from 14 s (18 k-points) to 79 s (3×3×3 k-mesh, spin-polarised) on 16 vCPUs, summing to 2.2 min.", "r²SCAN relaxation (40 atoms, 3×3×3 k-mesh, 5 steps): 64 s on 16 vCPUs (Intel Xeon).", "r²SCAN single point with band energies, 2 runs (40 atoms, 3×3×3 k-mesh): 32 s (bands at 22 k-points) and 87 s (bands at 120 k-points) on 16 vCPUs (AMD EPYC).", "r²SCAN+SOC single point with band energies (40 atoms, 18 k-points, bands at 15 k-points): 6.7 min on 16 vCPUs (Intel Xeon).", "Together these used 3.2 vCPU-hours."]}}